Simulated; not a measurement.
{"formula": "Sr2InAlS5", "space_group": "Cmc2_1", "property": "band gap under pressure", "method": {"name": "r²SCAN, from cells of slightly less and more volume with the shape and atoms relaxed, at 0 K", "program": "dft", "known_error": "In our tests of r²SCAN on nine mostly stiff crystals without moments, the gap's dE/d ln V was on average 1.0 eV from the measured one and its dE/dP 7 meV per GPa, though a soft crystal's error per GPa can be many times that."}, "notes": ["The remaining notes are on the crystal's structure and ground state.", "The gap in r²SCAN is typically 20 to 30% too narrow, by our tests."], "structure": {"cell": {"a": 3.877, "b": 17.774, "c": 12.196}, "sites": [["Sr", "4a", 0, 0.1128, 0], ["Sr", "4a", 0, 0.1242, 0.3657], ["In", "4a", 0, 0.2164, 0.6502], ["Al", "4a", 0, 0.4386, 0.2406], ["S", "4a", 0, 0.0476, 0.6396], ["S", "4a", 0, 0.2865, 0.0078], ["S", "4a", 0, 0.3161, 0.2968], ["S", "4a", 0, 0.3557, 0.6791], ["S", "4a", 0, 0.4984, 0.3992]], "relaxed_in": "r²SCAN", "starting_structure": "a calculated one from the Alexandria database"}, "values": {"gap_slope_with_pressure_meV_per_GPa": 39.4, "gap_slope_with_log_volume_eV": -1.95, "least_direct_gap_slope_with_log_volume_eV": -1.95, "hydrostatic_bulk_modulus_GPa": 49.6}, "ground_state": {"method": "r²SCAN", "program": "dft", "energy_above_hull_meV_per_atom": 23, "band_gap_eV": 2.48, "magnetic_order": "none"}, "notes_on_the_results": {"notes": ["With 2% less and more volume (steps of 0.02 in ln V), and the shape and atoms relaxed, the pressure changes by +1.04 and −0.94 GPa, which is a bulk modulus of 49.6 GPa. Each 1% of volume changes a by 0.17%, b by 0.53% and c by 0.30%.", "The r²SCAN gap changes by +39 meV when squeezed and by −39 meV when stretched, so dE/d ln V is −1.95 eV and dE/dP is 39.4 meV per GPa.", "The gap stays direct, so the least direct gap has nearly the same slope."]}, "run_times": {"this_property": ["r²SCAN relaxation in a fixed cell, 8 runs (18 atoms, 120 k-points): from 23 s (3 steps) to 42 s (6 steps) on 16 vCPUs (AMD EPYC), summing to 4.0 min.", "r²SCAN single point with band energies, 3 runs (18 atoms, 24 k-points, bands at 54 k-points): 15 to 17 s each on 16 vCPUs (AMD EPYC), summing to 48 s.", "Together these used 77 vCPU-minutes."]}}